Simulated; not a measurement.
{"formula": "Nb2VGa2", "space_group": "P4/mbm", "property": "optical response and colour of a metal", "method": {"name": "r²SCAN", "program": "dft", "known_error": "In our tests on 21 metals, its reflectance near 633 nm missed the measured one by 4 percentage points in the median, but by 19 to 28 in copper, TiN and AuAl₂, and in an earlier test by 38 in VN."}, "notes": ["The spectrum is that of independent particles, without local fields or spin–orbit coupling. The free electrons' damping isn't calculated, but taken as 0.1 eV. The transitions between bands are smeared by 0.1 eV, and their lifetimes, which would smooth peaks and dips, are left out.", "A reflectance is a flat surface's at normal incidence, and the colour is that of its mirror reflection in daylight. They and ε are means over polarisations. The film is free-standing and has that mean ε, and the sunlight is AM1.5G. The sphere is far smaller than the wavelength, and a value for a range is a mean over photon energy.", "These are the figures of the magnetic order that is given, and can change much with that order. The plasma energy and colour can be far off if the moments are false.", "The lowest plasmon is taken as the first energy at which ε₁ rises through zero with an ε₂ under 2, or under 5 if that zero is sharp. The strongest peak of energy loss can lie far higher.", "The remaining notes are on the crystal's structure and ground state.", "r²SCAN can give a metal moments that are too large, or that the real one lacks, and can choose the wrong order."], "caution": "The crystal's structure or ground state is in some doubt; see the notes after the results.", "structure": {"cell": {"a": 6.699, "c": 3.562}, "sites": [["Nb", "4g", 0.174, 0.674, 0], ["V", "2b", 0, 0, 0.5], ["Ga", "4h", 0.3708, 0.8708, 0.5]], "relaxed_in": "r²SCAN", "starting_structure": "a calculated one from the Alexandria database"}, "values": {"unscreened_plasma_energy_of_free_electrons_eV": 3.15, "least_unscreened_plasma_energy_over_polarisations_eV": 2.73, "polarisation_of_plasmon_and_onset": "along c", "lowest_plasmon_eV": 6.54, "interband_onset_eV": null, "reflectance_percent": {"450 nm": 50, "550 nm": 50, "633 nm": 51, "650 nm": 52}, "permittivity_at_633_nm": {"ε1": 4.2, "ε2": 20}, "interband_ε2": {"0.5 eV": 58, "0.75 eV": 42, "1 eV": 32, "1.25 eV": 27, "1.5 eV": 25, "2 eV": 20, "3 eV": 18, "5 eV": 11}, "colour_CIELAB": {"L*": 76, "a*": 0, "b*": 0, "C*": 0}, "sunlight_absorbed_by_an_opaque_piece_percent": 45, "daylight_through_a_10_nm_film_percent": 23, "width_of_hyperbolic_range_eV": 0.0, "absorption_of_a_small_sphere_in_water_um2_per_um3": {"400 to 700 nm": 12, "700 to 1350 nm": 4.9}, "mean_interband_ε2_from_800_to_2500_nm": 36}, "ground_state": {"method": "r²SCAN", "program": "dft", "energy_above_hull_meV_per_atom": 51, "magnetic_order": "ferromagnetic", "kind_of_order_is_decided_in_this_method": false}, "notes_on_the_results": {"notes": ["The free electrons' plasma energy is 3.15 eV (2.7 across c and 3.9 along c). The plasmon is given for light polarised along c, where the crystal conducts best. That polarisation's ε₁ first rises through zero at 0.89 eV, but with an ε₂ of 21 that is too damped to count as a plasmon. The lowest zero that is sharp, or has little loss, is the plasmon at 6.54 eV. By axis, the lowest plasmons are: none under 8 eV (a zero at 0.31 eV is too damped) across c and 6.54 eV (a zero at 0.89 eV is too damped) along c.", "For light polarised along c, the ε₂ of the transitions between bands is already over 1 at 0.3 eV, the lowest energy that is looked at, so no onset is given. A clear window, in which it stays under 1 just above the plasmon, is looked for only where the plasmon lies under 5 eV.", "At 633 nm, depending on the polarisation, it reflects 52% across c and 48% along c, a contrast of 5 points by the unrounded values.", "The absorption of a small sphere of it in water has no strong, clear peak between 0.5 and 5 eV, but rises to 51 μm² per μm³ by 5 eV. The sphere's plasmon needs ε₁ near −3.5 and a small ε₂.", "From 3.07 eV to 4.14 eV, ε₁ is negative for one polarisation and positive for another, and that is the widest of several such stretches. But to count as hyperbolic it has to be larger in size than ε₂ in both, and no such range is 0.05 eV wide. Within that stretch it comes nearest at 3.94 eV, where ε is −1.3 + 13i across c and 1.6 + 16i along c.", "The remaining notes are on the crystal's structure and ground state.", "The magnetic order is undecided, since the lowest states are too close to rank with confidence."]}, "run_times": {"this_property": ["r²SCAN single point with independent-particle optics (10 atoms, 576 k-points, 288-point k-mesh for the optics, 145 bands, k·p interpolation between the k-points, spin-polarised): 57 s on 16 vCPUs (AMD EPYC)."]}}